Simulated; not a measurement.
{"formula": "ZrGeO4", "space_group": "I4_1/a", "property": "point defect", "of": {"defect": "Zr on Ge's site"}, "method": {"name": "HSE06 supercell at one k-point, with the atoms held where r²SCAN left them after a search in PBEsol, and corrected for its size", "program": "VASP 6.6.1, with our DFT code for the band gap and the permittivities, and pydefect 0.10.1 for the correction", "known_error": "This sort of defect wasn't checked systematically, but donors' levels deeper than 0.1 eV were 0.3 eV from measured ones on average, and anion vacancies' 0.5 eV."}, "notes": ["Charges from +4 to −2 were calculated, in a supercell of 96 atoms whose images lie 9.7 Å apart. There, at one mean-value k-point, away from Γ, VASP relaxed 18 defect structures with PBEsol, and then, with r²SCAN, the best at each charge that the defect held. A relaxation stops, often at its first step in the second functional, once it is predicted to gain under 4 meV more in the first or 8 meV in the second, and that gain is counted. One that runs out of steps may have up to 50 meV left. The size correction (after Kumagai and Oba) uses a static permittivity of 14.5 to 18.4 by axis.", "Where Zr has a partly filled d or f shell, its levels are less sure, since its structures and spins are r²SCAN's, and a hybrid too can misplace such a shell.", "An electron that might trap itself beside it wasn't sought. This Zr has no valence electron left to give once the defect's charge is 0, so at +2 the further holes are on the host's atoms, some of which may have formed a new bond. Only the nearest neighbours are listed, so longer bonds may be left out.", "The remaining notes are on the crystal's structure and ground state.", "The gap in r²SCAN is typically 20 to 30% too narrow, by our tests."], "caution": "Some of these results are doubtful; see the notes after them.", "values": {"host_band_gap_eV": 5.78, "stable_charges": null, "transition_levels": [{"charges": "+2/0", "above_valence_band_eV": null, "below_conduction_band_eV": null}]}, "structure": {"origin_choice": 2, "cell": {"a": 4.872, "c": 10.595}, "sites": [["Zr", "4a", 0, 0.25, 0.125], ["Ge", "4b", 0, 0.25, 0.625], ["O", "16f", 0.172, 0.0166, 0.2935]], "relaxed_in": "r²SCAN", "starting_structure": "a measured one from the Crystallography Open Database"}, "ground_state": {"method": "r²SCAN", "program": "our DFT code", "energy_above_hull_meV_per_atom": 0, "magnetic_order": "none"}, "notes_on_the_results": {"notes": ["VASP then ran HSE06 on three of the defect's structures and on the perfect cell, with the atoms held. Those are the states that were stable in r²SCAN or might become so, and the hybrid hasn't tested any other charge. The valence-band top is the perfect cell's highest level, moved by r²SCAN's step from its k-point to the true top, and the gap of 5.8 eV is HSE06's by our DFT code.", "The study in r²SCAN has these doubts. A hole traps itself beside it by 0.58 eV, and in the perfect crystal by 0.47 eV, so the defect hardly binds it, and the energy and levels at a charge of +1 aren't counted. Whether a charge more positive than 0 is stable isn't known, since that turns on an energy that this method can't give. The hybrid ran only on its structures, so a level beside a charge of +1 isn't settled here either.", "As the Fermi level rises through the gap, the defect's charge seems to go from +2 to 0. (+2/0) isn't settled, and came out 0.40 eV above the valence-band top and 5.38 eV below the conduction-band bottom. It takes more than one electron at once, but there the charge +1 lies 0.02 eV higher, so near that a negative U isn't shown. No negative state was found to be stable in the gap.", "Counting from the valence-band top, the study from r²SCAN's energies, in the same gap, has (+2/+1) unsettled at 0.05 eV; (+1/0) at 0.58 eV. That study's energy at a charge of +1 isn't plain r²SCAN's, whose self-interaction tends to spread a carrier. The trapped hole's energy is taken from its orbital, as calculated in the same structure without that carrier. Not all of that study's levels are settled.", "At a charge of 0, it has 4 O at 1.99 Å, where Ge had 4 O at 1.77 Å. At a charge of +2, it has 5 O at 1.95 to 2.22 Å, where Ge had 4 O at 1.77 Å, and lies 0.3 Å off the site, and one O atom has moved 1.3 Å off its site.", "At a charge of +2, HSE06 leaves a force of 1.2 eV/Å, net of any in the perfect cell, on an atom, so that state might gain up to some tenths of an eV by relaxing. With self-interaction taken out, the study in r²SCAN traps a hole 0.58 eV from the valence-band top, at a charge of +1. Methods can differ by half an eV or more on such a carrier, even on one structure.", "HSE06 often makes so wide a gap too narrow, by a few tenths of an eV or, in the widest, by over 2 eV, so levels may lie further from one edge or both than is given, and one just inside the true gap may be missed."]}, "run_times": {"this_property": ["Our DFT code, r²SCAN single point (12 atoms, 75 k-points): 4 s on 4 vCPUs (Intel Xeon).", "Our DFT code, HSE06 single point with band energies (12 atoms, 4×4×4 k-mesh, bands at 4 k-points): 38 s on 16 vCPUs (AMD EPYC).", "Our DFT code, r²SCAN single point with band energies (12 atoms, 147 k-points, bands at 4 k-points): 8 s on 4 vCPUs (AMD EPYC).", "Our DFT code, r²SCAN DFPT Γ-point phonons, permittivity and Born charges with their ground state (12 atoms, 75 k-points, further k-points of its own for the field's response): 14 s on 16 vCPUs (AMD EPYC).", "pydefect, finite-size charge corrections, 25 runs: 2 to 4 s each on 4 vCPUs, summing to 57 s.", "Its runs, timed or not, include those on the perfect crystal, and the semilocal search for the defect's structures."]}}